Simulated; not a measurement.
{"formula": "RuAl3", "space_group": "P4_2/mnm", "property": "band gap", "method": {"name": "HSE06, without phonons or spin–orbit coupling, but for the values that name the coupling", "program": "dft", "known_error": "In our tests on 13 compounds of Ru, Rh or Os without moments, to which it gave under 2.3 eV, HSE06's gap was always wider than the measured one, by 0.35 eV on average."}, "notes": ["HSE06's band edges were sought on its k-mesh, at points where the ground state's bands lie at or near their edges, and where its own levels pointed to a narrower gap. So a place that symmetry doesn't fix is usually taken from those bands, and is only rough.", "Coordinates of k are in the reciprocal axes of the conventional cell."], "structure": {"cell": {"a": 6.493, "c": 6.549}, "sites": [["Ru", "4f", 0.1578, 0.1578, 0], ["Al", "4c", 0, 0.5, 0], ["Al", "8j", 0.3446, 0.3446, 0.2655]], "relaxed_in": "r²SCAN", "starting_structure": "a calculated one from the Alexandria database"}, "values": {"band_gap_eV": 0.48, "gap_type": "indirect", "valence_top_at": "A", "conduction_bottom_at": "near k = (0.01, 0.01, 0.37)", "least_direct_gap_eV": 1.24, "least_direct_gap_at": "near k = (0.31, 0.31, 0.5)", "band_gap_with_spin_orbit_eV": 0.48}, "ground_state": {"method": "r²SCAN", "program": "dft", "energy_above_hull_meV_per_atom": 79, "band_gap_eV": 0.26, "magnetic_order": "none"}, "notes_on_the_results": {"notes": ["Spin–orbit coupling doesn't change the gap in r²SCAN on this structure, and so is taken not to change HSE06's."]}, "run_times": {"this_property": ["HSE06 single point with band energies (16 atoms, 54 k-points, bands at 7 k-points): 20 s on 16 vCPUs (AMD EPYC).", "r²SCAN+SOC single point with band energies (16 atoms, 54 k-points, with a search for the band edges over many further k-points): 12 s on 16 vCPUs (AMD EPYC).", "Together these used 8.5 vCPU-minutes.", "Of these, the runs added for a study of the band edges with spin–orbit coupling (methods run: r²SCAN+SOC) used 3.2 vCPU-minutes.", "A calculation may also rest on runs that weren't added for it."]}}